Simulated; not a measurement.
{"series": "Core levels after adsorption of the secondary amines on Ru(0001), with a quarter layer of O in hcp hollows (2×2)", "what_changes": "the alkyl groups", "about": "These values are gathered from the members' own records, and the series may have further members that aren't given here. A pair of members is compared in the methods that have both. The methods disagree on it if two put it in opposite orders, each by more than any stated margin, and it's otherwise too close to tell if one is within that margin. Signs are counted likewise. A percentage is null where the mean size is within the margin. Agreement between methods doesn't show that they're right.", "quantities": [{"quantity": "N 1s binding energy from the Fermi level, in eV", "methods_and_checks": ["Plane-wave PAW DFT in VASP 6.6.1, as the difference of total energies with and without a core hole, corrected on a surface for the hole's periodic images. Each functional takes the same structure, which r²SCAN+rVV10 in our DFT code relaxed, mostly from a learned potential's proposal. Each element's binding energies are tied to one measured line, so the functionals' agreement on their size shows little, and it's their changes between members that test them. The runs have a frozen core, and on our test molecules r²SCAN's 2p shifts of Al, Si, P and S were on average 6 to 7% larger than all-electron PySCF's, by up to 0.6 eV, and some metals' were off by as large a share or more. A small shift whose initial- and final-state parts nearly cancel can be off by a larger one. A member with unlike atoms of an element gives the sort that its note names. Unless the quantity names an element, that atom can be of another element from one member to the next, as the one that binds comes first. Outside metals each face has its own zero, its vacuum level, so a change of binding energy between faces includes that of their potentials, and spectra wouldn't show it as it stands. Members can differ in their site and coverage, and their own records have the known errors."], "members": [{"member": "HNMe2", "note": "1s of N in HNMe2, bonded to H and 2 C, and to Ru of the surface; its sort is unchecked against measurements", "r²SCAN": 399.75, "RPBE": 399.79, "PBEsol": 399.8}, {"member": "HNEtMe", "note": "1s of N in HNEtMe, bonded to H and 2 C, and to Ru of the surface; its sort is unchecked against measurements", "r²SCAN": 399.59, "RPBE": 399.65, "PBEsol": 399.67}, {"member": "HNEt2", "note": "1s of N in HNEt2, bonded to H and 2 C, and to Ru of the surface; its sort is unchecked against measurements", "r²SCAN": 399.25, "RPBE": 399.32, "PBEsol": 399.35}], "agreement": {"margin": 0.1, "all methods": {"on_each_member's_sign": {"agree": 3, "disagree": 0}, "on_each_pair's_order": {"agree": 3, "disagree": 0}}, "RPBE against r²SCAN": {"on_each_member's_sign": {"agree": 3, "disagree": 0}, "on_each_pair's_order": {"agree": 3, "disagree": 0}, "mean_difference": 0.0567, "mean_absolute_difference_as_percent_of_the_mean_size": 0.0, "mean_absolute_difference_in_changes_between_members_as_percent_of_their_mean_size": 6.0}, "PBEsol against r²SCAN": {"on_each_member's_sign": {"agree": 3, "disagree": 0}, "on_each_pair's_order": {"agree": 3, "disagree": 0}, "mean_difference": 0.0767, "mean_absolute_difference_as_percent_of_the_mean_size": 0.0, "mean_absolute_difference_in_changes_between_members_as_percent_of_their_mean_size": 10.0}}}, {"quantity": "shift of the named atom's line from the free molecule's, in eV", "methods_and_checks": ["Plane-wave PAW DFT in VASP 6.6.1, as the difference of total energies with and without a core hole, corrected on a surface for the hole's periodic images. Each functional takes the same structure, which r²SCAN+rVV10 in our DFT code relaxed, mostly from a learned potential's proposal. Each element's binding energies are tied to one measured line, so the functionals' agreement on their size shows little, and it's their changes between members that test them. The runs have a frozen core, and on our test molecules r²SCAN's 2p shifts of Al, Si, P and S were on average 6 to 7% larger than all-electron PySCF's, by up to 0.6 eV, and some metals' were off by as large a share or more. A small shift whose initial- and final-state parts nearly cancel can be off by a larger one. A member with unlike atoms of an element gives the sort that its note names. Unless the quantity names an element, that atom can be of another element from one member to the next, as the one that binds comes first. Outside metals each face has its own zero, its vacuum level, so a change of binding energy between faces includes that of their potentials, and spectra wouldn't show it as it stands. Members can differ in their site and coverage, and their own records have the known errors."], "members": [{"member": "HNMe2", "note": "1s of N in HNMe2, bonded to H and 2 C, and to Ru of the surface; counted from free HNMe2's N bonded to H and 2 C; its sort is unchecked against measurements", "r²SCAN": 0.1, "RPBE": -0.03, "PBEsol": 0.14}, {"member": "HNEtMe", "note": "1s of N in HNEtMe, bonded to H and 2 C, and to Ru of the surface; counted from free HNEtMe's N bonded to H and 2 C; its sort is unchecked against measurements", "r²SCAN": 0.16, "RPBE": 0.06, "PBEsol": 0.23}, {"member": "HNEt2", "note": "1s of N in HNEt2, bonded to H and 2 C, and to Ru of the surface; counted from free HNEt2's N bonded to H and 2 C; its sort is unchecked against measurements", "r²SCAN": 0.02, "RPBE": -0.06, "PBEsol": 0.11}], "agreement": {"margin": 0.1, "all methods": {"on_each_member's_sign": {"agree": 0, "disagree": 0, "too_close_to_tell": 3}, "on_each_pair's_order": {"agree": 1, "disagree": 0, "too_close_to_tell": 2}}, "RPBE against r²SCAN": {"on_each_member's_sign": {"agree": 0, "disagree": 0, "too_close_to_tell": 3}, "on_each_pair's_order": {"agree": 1, "disagree": 0, "too_close_to_tell": 2}, "mean_difference": -0.103, "mean_absolute_difference_as_percent_of_the_mean_size": null, "mean_absolute_difference_in_changes_between_members_as_percent_of_their_mean_size": null}, "PBEsol against r²SCAN": {"on_each_member's_sign": {"agree": 1, "disagree": 0, "too_close_to_tell": 2}, "on_each_pair's_order": {"agree": 1, "disagree": 0, "too_close_to_tell": 2}, "mean_difference": 0.0667, "mean_absolute_difference_as_percent_of_the_mean_size": null, "mean_absolute_difference_in_changes_between_members_as_percent_of_their_mean_size": null}}}, {"quantity": "C 1s binding energy from the Fermi level, in eV", "methods_and_checks": ["Plane-wave PAW DFT in VASP 6.6.1, as the difference of total energies with and without a core hole, corrected on a surface for the hole's periodic images. Each functional takes the same structure, which r²SCAN+rVV10 in our DFT code relaxed, mostly from a learned potential's proposal. Each element's binding energies are tied to one measured line, so the functionals' agreement on their size shows little, and it's their changes between members that test them. The runs have a frozen core, and on our test molecules r²SCAN's 2p shifts of Al, Si, P and S were on average 6 to 7% larger than all-electron PySCF's, by up to 0.6 eV, and some metals' were off by as large a share or more. A small shift whose initial- and final-state parts nearly cancel can be off by a larger one. A member with unlike atoms of an element gives the sort that its note names. Unless the quantity names an element, that atom can be of another element from one member to the next, as the one that binds comes first. Outside metals each face has its own zero, its vacuum level, so a change of binding energy between faces includes that of their potentials, and spectra wouldn't show it as it stands. Members can differ in their site and coverage, and their own records have the known errors."], "members": [{"member": "HNMe2", "note": "1s of C in HNMe2, bonded to 3 H and N; its sort is unchecked against measurements", "r²SCAN": 285.45, "RPBE": 285.47, "PBEsol": 285.35}, {"member": "HNEtMe", "note": "1s of C in HNEtMe, bonded to 2 H, N and C; its sort is unchecked against measurements", "r²SCAN": 285.41, "RPBE": 285.44, "PBEsol": 285.37}, {"member": "HNEt2", "note": "1s of C in HNEt2, bonded to 2 H, N and C; its sort is unchecked against measurements", "r²SCAN": 285.42, "RPBE": 285.46, "PBEsol": 285.39}], "agreement": {"margin": 0.1, "all methods": {"on_each_member's_sign": {"agree": 3, "disagree": 0}, "on_each_pair's_order": {"agree": 0, "disagree": 0, "too_close_to_tell": 3}}, "RPBE against r²SCAN": {"on_each_member's_sign": {"agree": 3, "disagree": 0}, "on_each_pair's_order": {"agree": 0, "disagree": 0, "too_close_to_tell": 3}, "mean_difference": 0.03, "mean_absolute_difference_as_percent_of_the_mean_size": 0.0, "mean_absolute_difference_in_changes_between_members_as_percent_of_their_mean_size": null}, "PBEsol against r²SCAN": {"on_each_member's_sign": {"agree": 3, "disagree": 0}, "on_each_pair's_order": {"agree": 0, "disagree": 0, "too_close_to_tell": 3}, "mean_difference": -0.0567, "mean_absolute_difference_as_percent_of_the_mean_size": 0.0, "mean_absolute_difference_in_changes_between_members_as_percent_of_their_mean_size": null}}}, {"quantity": "shift from the substrate's own line, of a surface atom that the species has changed, in eV", "methods_and_checks": ["Plane-wave PAW DFT in VASP 6.6.1, as the difference of total energies with and without a core hole, corrected on a surface for the hole's periodic images. Each functional takes the same structure, which r²SCAN+rVV10 in our DFT code relaxed, mostly from a learned potential's proposal. Each element's binding energies are tied to one measured line, so the functionals' agreement on their size shows little, and it's their changes between members that test them. The runs have a frozen core, and on our test molecules r²SCAN's 2p shifts of Al, Si, P and S were on average 6 to 7% larger than all-electron PySCF's, by up to 0.6 eV, and some metals' were off by as large a share or more. A small shift whose initial- and final-state parts nearly cancel can be off by a larger one. A member with unlike atoms of an element gives the sort that its note names. Unless the quantity names an element, that atom can be of another element from one member to the next, as the one that binds comes first. Outside metals each face has its own zero, its vacuum level, so a change of binding energy between faces includes that of their potentials, and spectra wouldn't show it as it stands. Members can differ in their site and coverage, and their own records have the known errors."], "members": [{"member": "HNMe2", "note": "3d5/2 of surface Ru bonded to 9 Ru, and to N of the species; its sort is unchecked against measurements", "r²SCAN": -0.33, "RPBE": -0.31, "PBEsol": -0.28}, {"member": "HNEtMe", "note": "3d5/2 of surface Ru bonded to 9 Ru, and to N of the species; its sort is unchecked against measurements", "r²SCAN": -0.33, "RPBE": -0.31, "PBEsol": -0.27}, {"member": "HNEt2", "note": "3d5/2 of surface Ru bonded to 9 Ru, and to N of the species; its sort is unchecked against measurements", "r²SCAN": -0.34, "RPBE": -0.32, "PBEsol": -0.28}], "agreement": {"margin": 0.1, "all methods": {"on_each_member's_sign": {"agree": 3, "disagree": 0}, "on_each_pair's_order": {"agree": 0, "disagree": 0, "too_close_to_tell": 3}}, "RPBE against r²SCAN": {"on_each_member's_sign": {"agree": 3, "disagree": 0}, "on_each_pair's_order": {"agree": 0, "disagree": 0, "too_close_to_tell": 3}, "mean_difference": 0.02, "mean_absolute_difference_as_percent_of_the_mean_size": 6.0, "mean_absolute_difference_in_changes_between_members_as_percent_of_their_mean_size": null}, "PBEsol against r²SCAN": {"on_each_member's_sign": {"agree": 3, "disagree": 0}, "on_each_pair's_order": {"agree": 0, "disagree": 0, "too_close_to_tell": 3}, "mean_difference": 0.0567, "mean_absolute_difference_as_percent_of_the_mean_size": 17.0, "mean_absolute_difference_in_changes_between_members_as_percent_of_their_mean_size": null}}}]}